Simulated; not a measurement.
{"formula": "SrPt2GaAl", "space_group": "I-4m2", "property": "relaxed structure and formation energy", "method": {"name": "r²SCAN", "program": "our DFT code", "known_error": "On alloys and other crystals with few anions or none in our tests, it missed measured formation enthalpies by 0.05 eV per atom and volumes by 1.5% on average. Its competing phases and elements may have used any of our builds. Put on one zero, their energies agreed within 0.13 meV per atom in nine of ten, but about one magnetic run in fifty ended in another state."}, "notes": ["A learned potential took the relaxation's first steps, and DFT finished it. No distortion of lower symmetry was looked for, except any that an order of spins or orbitals brings, so the crystal may be unstable against one.", "The values with spin–orbit coupling rest on a further run, with no atom moved. All the others leave it out. In our tests on six compounds, our DFT code and VASP differed by 0.01 eV per atom on average in the coupling's effect on the formation energy.", "The hull is built from a list of measured and predicted phases of these elements, in the same method. Most of those were relaxed by a learned potential and then loosely by DFT, which in a few left the potential's cell as it was.", "In our tests the cohesive energies of 22 transition metals missed by 0.4 eV per atom on average, and a compound carries its elements' errors in proportion.", "The states at the Fermi level are averaged over about 0.1 eV.", "The formation energy is relative to fcc Sr (ferromagnetic in r²SCAN, unlike the real metal; the moments lower that metal by about 8 meV per Sr atom), fcc Pt, α-Ga and fcc Al.", "Our list of phases has no other structure of this formula, so none was compared."], "structure": {"cell": {"a": 4.229, "c": 11.135}, "sites": [["Sr", "2a", 0, 0, 0], ["Pt", "4e", 0, 0, 0.375], ["Ga", "2c", 0, 0.5, 0.25], ["Al", "2d", 0, 0.5, 0.75]], "relaxed_in": "r²SCAN", "before_relaxation": {"source": "a calculated one from the Alexandria database", "space_group": "I-4m2", "cell": {"a": 4.277, "c": 11.154}, "sites": [["Sr", "2a", 0, 0, 0], ["Pt", "4e", 0, 0, 0.375], ["Ga", "2c", 0, 0.5, 0.25], ["Al", "2d", 0, 0.5, 0.75]]}}, "values": {"formation_energy_eV_per_atom": -0.98, "energy_above_hull_meV_per_atom": 23, "cohesive_energy_eV_per_atom": 4.9, "band_gap_eV": 0.0, "states_at_fermi_level_per_eV_per_atom": 0.43, "unenhanced_sommerfeld_coefficient_mJ_per_K2_per_mol_of_atoms": 1.02, "density_g_per_cm3": 9.58, "volume_Å3_per_atom": 19.91, "magnetic_order": "none", "formation_energy_with_spin_orbit_eV_per_atom": -0.958, "band_gap_with_spin_orbit_eV": 0.0, "states_at_fermi_level_with_spin_orbit_per_eV_per_atom": 0.43, "dimensions_of_bonding": 3, "is_polar": false, "nearest_neighbours_Å": {"Pt–Al": 2.53, "Pt–Ga": 2.53, "Sr–Pt": 3.3}, "neighbours": {"Sr": "8 Pt at 3.30 Å, 4 Ga at 3.50 Å and 4 Al at 3.50 Å", "Pt": "2 Ga at 2.53 Å, 2 Al at 2.53 Å, 1 Pt at 2.78 Å and 4 Sr at 3.30 Å", "Ga": "4 Pt at 2.53 Å, 4 Al at 2.99 Å and 4 Sr at 3.50 Å [distorted cuboctahedron]", "Al": "4 Pt at 2.53 Å, 4 Ga at 2.99 Å and 4 Sr at 3.50 Å [distorted cuboctahedron]"}, "lowest_mixture_of_other_formulas": [{"formula": "SrPt2Al2", "space_group": "I4/mmm", "share_of_atoms": 0.5, "formation_energy_eV_per_atom": -1.071, "structure_is_from": "OQMD"}, {"formula": "SrPt2Ga2", "space_group": "P4/nmm", "share_of_atoms": 0.5, "formation_energy_eV_per_atom": -0.935, "structure_is_from": "Alexandria"}], "energy_above_that_mixture_meV_per_atom": 23}, "notes_on_the_results": {"notes": ["No lower state came from starting with parallel spins."]}, "run_times": {"relaxation_and_ground_state": ["The learned potential PET-MAD, first guess at the structure, which DFT may not use (5 atoms): 13 s on 4 vCPUs (AMD EPYC).", "Our DFT code, r²SCAN single point, 5 runs (5 atoms): from 6 s (400 k-points, light settings) to 18 s (864 k-points) on 4 vCPUs (Intel Xeon), summing to 65 s.", "Our DFT code, r²SCAN relaxation (5 atoms, 400 k-points, 5 steps): 17 s on 4 vCPUs (Intel Xeon).", "Our DFT code, r²SCAN single point with band energies (5 atoms, 512 k-points, bands at 187 k-points): 22 s on 4 vCPUs (Intel Xeon).", "Our DFT code, r²SCAN single point with density of states (5 atoms, 243 k-points, 1,944-point k-mesh for the density of states): 17 s on 4 vCPUs (Intel Xeon).", "Our DFT code, r²SCAN+SOC single point with density of states (5 atoms, 243 k-points, 1,944-point k-mesh for the density of states): 25 s on 16 vCPUs (Intel Xeon).", "Together these used 16 vCPU-minutes."]}}